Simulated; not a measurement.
{"formula": "TeO2", "space_group": "P4_12_12", "property": "spin–orbit splittings at the band edges", "method": {"name": "r²SCAN with spin–orbit coupling", "program": "dft", "known_error": "In our tests on 11 semiconductors with no atom heavier than tellurium, r²SCAN's split-off energies were typically 5% under the measured ones (in Carrier and Wei, arXiv:cond-mat/0403409), while its gaps are usually too narrow, and its spin splittings have had only one test against measurement (Sakano et al., arXiv:1205.3005)."}, "notes": ["The bands, and so the gap, were made self-consistent with spin–orbit coupling, with no atom moved.", "Coordinates of k are in the reciprocal axes of the conventional cell.", "The remaining notes are on the crystal's structure and ground state.", "The gap in r²SCAN is typically 20 to 30% too narrow, by our tests."], "values": {"r²SCAN_gap_without_the_coupling_eV": 3.43, "r²SCAN_gap_with_the_coupling_eV": 3.34, "valence_top_at": "near k = (0.34, 0, 0)", "conduction_bottom_at": "near k = (0.24, 0.24, 0.07)", "valence_spin_splitting_meV": 1, "conduction_spin_splitting_meV": 53}, "measured": ["Measured: band gap 3.58 eV (powder, 295 K, diffuse reflectance).", "Measured: optical gap 3.75 eV (α)."], "structure": {"cell": {"a": 4.845, "c": 7.7}, "sites": [["Te", "4a", 0.0299, 0.0299, 0], ["O", "8b", 0.1392, 0.2618, 0.1841]], "relaxed_in": "r²SCAN", "starting_structure": "a measured one from the Crystallography Open Database"}, "ground_state": {"method": "r²SCAN", "program": "dft", "energy_above_hull_meV_per_atom": 0, "magnetic_order": "none"}, "notes_on_the_results": {"notes": ["Without the coupling, neither edge is a threefold level that lies clear of the other bands, so no split-off energy is given.", "Spins at the valence edge: the band's two branches lie 1.3 meV apart. The edge is a valley away from the k-points at which time reversal makes them meet, so it has no Rashba coefficient.", "Spins at the conduction edge: the band's two branches lie 53 meV apart. The edge is a valley away from the k-points at which time reversal makes them meet, so it has no Rashba coefficient. Of such points the band comes nearest to the edge at X, 201 meV higher, near which its branches part by 2αk, with α of 0.96 eV Å along [1 0 0] and next to nothing across it."]}, "run_times": {"this_property": ["r²SCAN+SOC single point with band energies (12 atoms, 75 k-points, with a search for the band edges): 89 s on 16 vCPUs (AMD EPYC)."]}}